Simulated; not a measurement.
{"material": "amorphous HfMgO₃ on GaN", "family": "amorphous insulators on GaN and silicon carbide", "design": {"channel": "GaN", "host": "Mg", "guest": "Hf", "share": 0.5, "nitrogen": 0}, "what": "one periodic stack of amorphous HfMgO₃ and GaN(0001), with two interfaces", "formula": "Ga120Hf23Mg23H18N120O78", "method": "Quenched from the melt with the learned potential PET-MAD, and partly relaxed in r²SCAN with the channel's inner planes held. The barriers use this stack's line-up, HSE06 edges for the channel, and dielectric-dependent PBE0 edges for the vibrating glass. The channel is two mirrored halves, whose backs are capped with hydrogen and face each other across a gap.", "check_against_measurements": {"summary": "Barriers for holes were compared with 18 photoemission values from three groups, mostly of simple oxides on GaN. A change of insulator within one group's values was 0.63 eV off, against 1.03 eV for predicting no change, but among the metal oxides alone it was hardly better than predicting no change. Barriers for electrons failed the same check (1.6 eV off, no better than no change), and oxynitrides, the interface's own dipole and the other properties are unchecked.", "properties": {"barrier for holes": {"bar": "missed, with an error in a change of 0.63 eV, where 0.5 was allowed and predicting no change gives 1.03", "least_change_taken_as_resolved": "0.65 eV"}}, "failed": {"barrier for electrons": "an error in a change of 1.63 eV, against a bar of 0.50 and 1.60 for predicting no change"}}, "known_limit": "Against 12 measured cases on GaN and SiC, ten of this method's conduction edges were within about 0.8 eV, as often high as low. MgO's was about 3 eV too low, and that of an oxide of Al and Ti 1.5 eV too high. So a change in the barrier for electrons between insulators was no better than predicting none.", "caveats": ["By our own rule, a cell is partly crystallised if its cations' strongest Bragg peak is over half a perfect crystal's. Glassy ones have 0.15 to 0.4 of it, and some lie between.", "The hybrid's gaps of these glasses can miss those of real films by about 2 eV either way. Silica's is 9.9 eV against a measured 8.9 (Afanas'ev and Stesmans, 2000), and MgO's barriers on GaN are 2.3 eV for holes and 0.1 for electrons, against a measured 1.2 and 2.8 (Supardan and colleagues, 2019)."], "against_photoemission": "This very pair wasn't compared. In the check's HfO₂ on GaN, the barrier for holes is 0.31 eV above the median of 2 series of measurements (whose values span 1.3 eV). In the check's MgO on GaN, the insulator's conduction edge over the channel's valence edge is 2.91 eV below one group's measured value, and the barrier for holes is 1.12 eV above one group's measured value. This design may miss by another amount.", "quench_ps": 13.8, "partly_crystallised": false, "strongest_bragg_peak_of_the_cations": 0.238, "barriers_ev": {"electrons": 1.962, "holes": 1.053}, "r2scan_gap_at_one_k_point_ev": 2.064, "largest_force_left_ev_angstrom": 0.076, "structure_from_learned_potential": {"lattice_angstrom": [[9.567, 5.524, 0.0], [-9.567, 5.524, 0.0], [0.0, 0.0, 45.689]], "sites_fractional": [["Ga", 0.9979, 0.4993, 0.6135], ["Ga", 0.1691, 0.8366, 0.6168], ["Ga", 0.005, 0.0041, 0.6134], ["Ga", 0.1672, 0.334, 0.6141], ["Ga", 0.332, 0.6685, 0.6151], ["Ga", 0.3358, 0.1693, 0.6148], ["Ga", 0.4994, 0.5035, 0.614], ["Ga", 0.665, 0.8327, 0.6117], ["Ga", 0.501, 0.0021, 0.6145], ["Ga", 0.6681, 0.3372, 0.6121], ["Ga", 0.834, 0.6771, 0.6183], ["Ga", 0.8317, 0.1659, 0.6114], ["N", 0.1668, 0.6697, 0.6011], ["N", 0.3344, 0.0022, 0.6011], ["N", 0.1711, 0.1703, 0.6], ["N", 0.332, 0.5027, 0.6005], ["N", 0.4977, 0.8347, 0.6], ["N", 0.4985, 0.3357, 0.5998], ["N", 0.6666, 0.6665, 0.6], ["N", 0.8348, 0.9993, 0.5994], ["N", 0.6646, 0.1671, 0.5991], ["N", 0.8345, 0.509, 0.6013], ["N", 0.0038, 0.8356, 0.6012], ["N", 0.001, 0.3333, 0.5991], ["Ga", 0.1671, 0.6677, 0.558], ["Ga", 0.333, 1.0, 0.5579], ["Ga", 0.1676, 0.1673, 0.5573], ["Ga", 0.3332, 0.5006, 0.5575], ["Ga", 0.4991, 0.8334, 0.5572], ["Ga", 0.4991, 0.3334, 0.5572], ["Ga", 0.6673, 0.6659, 0.5574], ["Ga", 0.8339, 0.9998, 0.5568], ["Ga", 0.6658, 0.1663, 0.5567], ["Ga", 0.8339, 0.5024, 0.5579], ["Ga", 0.0004, 0.8326, 0.5581], ["Ga", 0.0007, 0.3337, 0.5569], ["N", 0.0, 0.5, 0.5432], ["N", 0.1667, 0.8333, 0.5432], ["N", 0.0, 0.0, 0.5432], ["N", 0.1667, 0.3333, 0.5432], ["N", 0.3333, 0.6667, 0.5432], ["N", 0.3333, 0.1667, 0.5432], ["N", 0.5, 0.5, 0.5432], ["N", 0.6667, 0.8333, 0.5432], ["N", 0.5, 0.0, 0.5432], ["N", 0.6667, 0.3333, 0.5432], ["N", 0.8333, 0.6667, 0.5432], ["N", 0.8333, 0.1667, 0.5432], ["Ga", 0.0, 0.5, 0.5004], ["Ga", 0.1667, 0.8333, 0.5004], ["Ga", 0.0, 0.0, 0.5004], ["Ga", 0.1667, 0.3333, 0.5004], ["Ga", 0.3333, 0.6667, 0.5004], ["Ga", 0.3333, 0.1667, 0.5004], ["Ga", 0.5, 0.5, 0.5004], ["Ga", 0.6667, 0.8333, 0.5004], ["Ga", 0.5, 0.0, 0.5004], ["Ga", 0.6667, 0.3333, 0.5004], ["Ga", 0.8333, 0.6667, 0.5004], ["Ga", 0.8333, 0.1667, 0.5004], ["N", 0.1667, 0.6667, 0.4864], ["N", 0.3333, 1.0, 0.4864], ["N", 0.1667, 0.1667, 0.4864], ["N", 0.3333, 0.5, 0.4864], ["N", 0.5, 0.8333, 0.4864], ["N", 0.5, 0.3333, 0.4864], ["N", 0.6667, 0.6667, 0.4864], ["N", 0.8333, 1.0, 0.4864], ["N", 0.6667, 0.1667, 0.4864], ["N", 0.8333, 0.5, 0.4864], ["N", 0.0, 0.8333, 0.4864], ["N", 1.0, 0.3333, 0.4864], ["Ga", 0.1667, 0.6667, 0.4436], ["Ga", 0.3333, 1.0, 0.4436], ["Ga", 0.1667, 0.1667, 0.4436], ["Ga", 0.3333, 0.5, 0.4436], ["Ga", 0.5, 0.8333, 0.4436], ["Ga", 0.5, 0.3333, 0.4436], ["Ga", 0.6667, 0.6667, 0.4436], ["Ga", 0.8333, 1.0, 0.4436], ["Ga", 0.6667, 0.1667, 0.4436], ["Ga", 0.8333, 0.5, 0.4436], ["Ga", 0.0, 0.8333, 0.4436], ["Ga", 1.0, 0.3333, 0.4436], ["N", 0.0, 0.5, 0.4296], ["N", 0.1667, 0.8333, 0.4296], ["N", 0.0, 0.0, 0.4296], ["N", 0.1667, 0.3333, 0.4296], ["N", 0.3333, 0.6667, 0.4296], ["N", 0.3333, 0.1667, 0.4296], ["N", 0.5, 0.5, 0.4296], ["N", 0.6667, 0.8333, 0.4296], ["N", 0.5, 0.0, 0.4296], ["N", 0.6667, 0.3333, 0.4296], ["N", 0.8333, 0.6667, 0.4296], ["N", 0.8333, 0.1667, 0.4296], ["Ga", 0.0, 0.5, 0.3867], ["Ga", 0.1667, 0.8333, 0.3867], ["Ga", 0.0, 0.0, 0.3867], ["Ga", 0.1667, 0.3333, 0.3867], ["Ga", 0.3333, 0.6667, 0.3867], ["Ga", 0.3333, 0.1667, 0.3867], ["Ga", 0.5, 0.5, 0.3867], ["Ga", 0.6667, 0.8333, 0.3867], ["Ga", 0.5, 0.0, 0.3867], ["Ga", 0.6667, 0.3333, 0.3867], ["Ga", 0.8333, 0.6667, 0.3867], ["Ga", 0.8333, 0.1667, 0.3867], ["N", 0.1667, 0.6667, 0.3727], ["N", 0.3333, 1.0, 0.3727], ["N", 0.1667, 0.1667, 0.3727], ["N", 0.3333, 0.5, 0.3727], ["N", 0.5, 0.8333, 0.3727], ["N", 0.5, 0.3333, 0.3727], ["N", 0.6667, 0.6667, 0.3727], ["N", 0.8333, 1.0, 0.3727], ["N", 0.6667, 0.1667, 0.3727], ["N", 0.8333, 0.5, 0.3727], ["N", 0.0, 0.8333, 0.3727], ["N", 1.0, 0.3333, 0.3727], ["H", 0.3333, 1.0, 0.3504], ["H", 0.1667, 0.1667, 0.3504], ["H", 0.3333, 0.5, 0.3504], ["H", 0.5, 0.8333, 0.3504], ["H", 0.6667, 0.6667, 0.3504], ["H", 0.6667, 0.1667, 0.3504], ["H", 0.8333, 0.5, 0.3504], ["H", 0.0, 0.8333, 0.3504], ["H", 1.0, 0.3333, 0.3504], ["Ga", 0.0007, 0.5018, 0.999], ["Ga", 0.1696, 0.8325, 0.0073], ["Ga", 0.9994, 0.9991, 0.9985], ["Ga", 0.168, 0.3303, 0.0024], ["Ga", 0.3386, 0.6659, 0.9997], ["Ga", 0.3341, 0.1688, 0.0017], ["Ga", 0.5042, 0.5002, 0.0014], ["Ga", 0.6698, 0.8355, 0.0014], ["Ga", 0.5072, 0.0022, 0.9984], ["Ga", 0.6703, 0.3353, 0.0004], ["Ga", 0.8341, 0.6659, 0.9995], ["Ga", 0.8386, 0.1669, 0.9986], ["N", 0.1701, 0.6654, 0.0141], ["N", 0.3387, 0.0, 0.0134], ["N", 0.164, 0.1604, 0.0152], ["N", 0.3344, 0.4993, 0.0147], ["N", 0.5022, 0.8357, 0.0139], ["N", 0.5037, 0.3326, 0.0154], ["N", 0.6706, 0.6689, 0.0145], ["N", 0.8369, 0.0017, 0.0144], ["N", 0.6712, 0.1669, 0.0132], ["N", 0.8353, 0.5021, 0.0143], ["N", 0.002, 0.8337, 0.0134], ["N", 0.0018, 0.336, 0.0134], ["Ga", 0.167, 0.6643, 0.0575], ["Ga", 0.3363, 0.0018, 0.0574], ["Ga", 0.1658, 0.1652, 0.0573], ["Ga", 0.3337, 0.5, 0.0571], ["Ga", 0.5004, 0.834, 0.0567], ["Ga", 0.5012, 0.3338, 0.0574], ["Ga", 0.6671, 0.6669, 0.057], ["Ga", 0.8341, 0.0008, 0.0568], ["Ga", 0.6677, 0.1668, 0.0563], ["Ga", 0.8334, 0.5002, 0.0568], ["Ga", 0.9983, 0.8337, 0.0573], ["Ga", 0.9995, 0.3334, 0.0565], ["N", 0.0, 0.5, 0.0709], ["N", 0.1667, 0.8333, 0.0709], ["N", 0.0, 0.0, 0.0709], ["N", 0.1667, 0.3333, 0.0709], ["N", 0.3333, 0.6667, 0.0709], ["N", 0.3333, 0.1667, 0.0709], ["N", 0.5, 0.5, 0.0709], ["N", 0.6667, 0.8333, 0.0709], ["N", 0.5, 0.0, 0.0709], ["N", 0.6667, 0.3333, 0.0709], ["N", 0.8333, 0.6667, 0.0709], ["N", 0.8333, 0.1667, 0.0709], ["Ga", 0.0, 0.5, 0.1137], ["Ga", 0.1667, 0.8333, 0.1137], ["Ga", 0.0, 0.0, 0.1137], ["Ga", 0.1667, 0.3333, 0.1137], ["Ga", 0.3333, 0.6667, 0.1137], ["Ga", 0.3333, 0.1667, 0.1137], ["Ga", 0.5, 0.5, 0.1137], ["Ga", 0.6667, 0.8333, 0.1137], ["Ga", 0.5, 0.0, 0.1137], ["Ga", 0.6667, 0.3333, 0.1137], ["Ga", 0.8333, 0.6667, 0.1137], ["Ga", 0.8333, 0.1667, 0.1137], ["N", 0.1667, 0.6667, 0.1277], ["N", 0.3333, 1.0, 0.1277], ["N", 0.1667, 0.1667, 0.1277], ["N", 0.3333, 0.5, 0.1277], ["N", 0.5, 0.8333, 0.1277], ["N", 0.5, 0.3333, 0.1277], ["N", 0.6667, 0.6667, 0.1277], ["N", 0.8333, 1.0, 0.1277], ["N", 0.6667, 0.1667, 0.1277], ["N", 0.8333, 0.5, 0.1277], ["N", 0.0, 0.8333, 0.1277], ["N", 1.0, 0.3333, 0.1277], ["Ga", 0.1667, 0.6667, 0.1705], ["Ga", 0.3333, 1.0, 0.1705], ["Ga", 0.1667, 0.1667, 0.1705], ["Ga", 0.3333, 0.5, 0.1705], ["Ga", 0.5, 0.8333, 0.1705], ["Ga", 0.5, 0.3333, 0.1705], ["Ga", 0.6667, 0.6667, 0.1705], ["Ga", 0.8333, 1.0, 0.1705], ["Ga", 0.6667, 0.1667, 0.1705], ["Ga", 0.8333, 0.5, 0.1705], ["Ga", 0.0, 0.8333, 0.1705], ["Ga", 1.0, 0.3333, 0.1705], ["N", 0.0, 0.5, 0.1845], ["N", 0.1667, 0.8333, 0.1845], ["N", 0.0, 0.0, 0.1845], ["N", 0.1667, 0.3333, 0.1845], ["N", 0.3333, 0.6667, 0.1845], ["N", 0.3333, 0.1667, 0.1845], ["N", 0.5, 0.5, 0.1845], ["N", 0.6667, 0.8333, 0.1845], ["N", 0.5, 0.0, 0.1845], ["N", 0.6667, 0.3333, 0.1845], ["N", 0.8333, 0.6667, 0.1845], ["N", 0.8333, 0.1667, 0.1845], ["Ga", 0.0, 0.5, 0.2274], ["Ga", 0.1667, 0.8333, 0.2274], ["Ga", 0.0, 0.0, 0.2274], ["Ga", 0.1667, 0.3333, 0.2274], ["Ga", 0.3333, 0.6667, 0.2274], ["Ga", 0.3333, 0.1667, 0.2274], ["Ga", 0.5, 0.5, 0.2274], ["Ga", 0.6667, 0.8333, 0.2274], ["Ga", 0.5, 0.0, 0.2274], ["Ga", 0.6667, 0.3333, 0.2274], ["Ga", 0.8333, 0.6667, 0.2274], ["Ga", 0.8333, 0.1667, 0.2274], ["N", 0.1667, 0.6667, 0.2414], ["N", 0.3333, 1.0, 0.2414], ["N", 0.1667, 0.1667, 0.2414], ["N", 0.3333, 0.5, 0.2414], ["N", 0.5, 0.8333, 0.2414], ["N", 0.5, 0.3333, 0.2414], ["N", 0.6667, 0.6667, 0.2414], ["N", 0.8333, 1.0, 0.2414], ["N", 0.6667, 0.1667, 0.2414], ["N", 0.8333, 0.5, 0.2414], ["N", 0.0, 0.8333, 0.2414], ["N", 1.0, 0.3333, 0.2414], ["H", 0.3333, 1.0, 0.2637], ["H", 0.1667, 0.1667, 0.2637], ["H", 0.3333, 0.5, 0.2637], ["H", 0.5, 0.8333, 0.2637], ["H", 0.6667, 0.6667, 0.2637], ["H", 0.6667, 0.1667, 0.2637], ["H", 0.8333, 0.5, 0.2637], ["H", 0.0, 0.8333, 0.2637], ["H", 1.0, 0.3333, 0.2637], ["O", 0.1928, 0.8425, 0.6577], ["Mg", 0.1367, 0.6508, 0.6759], ["Mg", 0.4993, 0.1887, 0.9436], ["O", 0.6908, 0.1531, 0.7556], ["O", 0.8575, 0.1611, 0.9583], ["Mg", 0.9472, 0.3055, 0.7958], ["Hf", 0.9843, 0.3095, 0.6758], ["O", 0.1191, 0.3033, 0.8099], ["O", 0.067, 0.3672, 0.9201], ["O", 0.9688, 0.9806, 0.9578], ["Hf", 0.9607, 0.3699, 0.8838], ["Mg", 0.7484, 0.8071, 0.764], ["Mg", 0.5758, 0.5082, 0.7824], ["O", 0.933, 0.7515, 0.7628], ["O", 0.1952, 0.0936, 0.772], ["Hf", 0.4146, 0.7919, 0.7469], ["Hf", 0.5114, 0.8338, 0.6796], ["O", 0.5019, 0.9972, 0.6563], ["Hf", 0.3458, 0.3452, 0.9386], ["O", 0.9104, 0.0152, 0.7631], ["Mg", 0.5, 0.0118, 0.8665], ["O", 0.52, 0.1765, 0.7004], ["O", 0.2109, 0.1639, 0.8495], ["O", 0.1341, 0.4745, 0.7001], ["O", 0.6918, 0.4474, 0.8038], ["O", 0.0126, 0.6349, 0.7101], ["O", 0.482, 0.4894, 0.6545], ["O", 0.3375, 0.6713, 0.6566], ["O", 0.8363, 0.4717, 0.751], ["O", 0.4062, 0.7182, 0.7891], ["Hf", 0.0318, 0.0328, 0.872], ["O", 0.3154, 0.7587, 0.9094], ["O", 0.647, 0.3211, 0.6517], ["O", 0.0078, 0.2194, 0.8703], ["O", 0.828, 0.2838, 0.7062], ["O", 0.0224, 0.8572, 0.8886], ["O", 0.8342, 0.6731, 0.9587], ["Mg", 0.4787, 0.5343, 0.7283], ["O", 0.327, 0.0008, 0.8828], ["Hf", 0.8406, 0.4995, 0.9339], ["Hf", 0.3786, 0.2008, 0.8768], ["O", 0.5006, 0.1173, 0.8108], ["O", 0.3492, 0.5323, 0.8261], ["O", 0.476, 0.3055, 0.9135], ["Hf", 0.8333, 0.105, 0.7347], ["O", 0.5242, 0.0181, 0.9562], ["Mg", 0.8914, 0.59, 0.7896], ["O", 0.6669, 0.7021, 0.8], ["O", 0.7435, 0.6023, 0.9059], ["O", 0.56, 0.2213, 0.8635], ["Hf", 0.8414, 0.8984, 0.6757], ["Hf", 0.5545, 0.567, 0.8894], ["O", 0.2222, 0.6113, 0.7504], ["Hf", 0.5901, 0.0085, 0.7941], ["Mg", 0.8149, 0.7629, 0.8275], ["Mg", 0.8987, 0.6631, 0.8758], ["O", 0.4227, 0.4029, 0.8632], ["O", 0.3484, 0.6788, 0.9601], ["Hf", 0.2546, 0.5145, 0.7871], ["O", 0.369, 0.4466, 0.7653], ["Hf", 0.325, 0.0012, 0.6852], ["O", 0.9854, 0.3006, 0.7541], ["O", 0.609, 0.7572, 0.9108], ["Hf", 0.0281, 0.4863, 0.7353], ["Mg", 0.1638, 0.1652, 0.6802], ["O", 0.4922, 0.2751, 0.7572], ["Hf", 0.655, 0.2934, 0.7351], ["Mg", 0.3706, 0.0936, 0.7791], ["Mg", 0.3071, 0.2533, 0.7437], ["Mg", 0.6835, 0.8995, 0.8752], ["Hf", 0.8008, 0.8142, 0.9348], ["O", 0.3415, 0.176, 0.9623], ["O", 0.3739, 0.8685, 0.7069], ["O", 0.6062, 0.9962, 0.9015], ["Mg", 0.7128, 0.1452, 0.9324], ["O", 0.7945, 0.3207, 0.9112], ["O", 0.6561, 0.8337, 0.6522], ["O", 0.7016, 0.9657, 0.7011], ["O", 0.6822, 0.3329, 0.9598], ["Mg", 0.048, 0.9535, 0.7432], ["O", 0.8224, 0.1706, 0.6513], ["Hf", 0.8405, 0.6421, 0.7248], ["O", 0.3679, 0.5037, 0.9112], ["O", 0.1822, 0.1757, 0.9085], ["Mg", 0.036, 0.5657, 0.8356], ["O", 0.0063, 0.4833, 0.653], ["O", 0.985, 0.1487, 0.7018], ["O", 0.4584, 0.6826, 0.711], ["O", 0.763, 0.182, 0.8107], ["O", 0.1395, 0.4977, 0.8611], ["O", 0.6261, 0.8969, 0.7601], ["O", 0.933, 0.6721, 0.8332], ["O", 0.4107, 0.9478, 0.7673], ["Mg", 0.5255, 0.717, 0.8229], ["O", 0.6596, 0.6172, 0.7454], ["Hf", 0.2175, 0.3654, 0.8497], ["O", 0.4954, 0.4857, 0.9623], ["Mg", 0.22, 0.5621, 0.9261], ["O", 0.996, 0.531, 0.9599], ["O", 0.0132, 0.023, 0.6536], ["O", 0.8608, 0.3972, 0.8492], ["O", 0.3594, 0.3606, 0.7048], ["O", 0.8323, 0.73, 0.6566], ["Hf", 0.6764, 0.2936, 0.8272], ["Hf", 0.0173, 0.171, 0.9328], ["Hf", 0.4908, 0.8314, 0.932], ["O", 0.6528, 0.713, 0.8582], ["O", 0.8841, 0.8406, 0.7137], ["O", 0.5726, 0.9165, 0.8374], ["O", 0.8739, 0.9877, 0.9049], ["O", 0.9947, 0.5869, 0.8999], ["O", 0.9365, 0.9656, 0.8339], ["Hf", 0.5164, 0.353, 0.6767], ["O", 0.3375, 0.167, 0.6571], ["O", 0.6708, 0.4554, 0.706], ["Mg", 0.6698, 0.1759, 0.6726], ["O", 0.047, 0.5142, 0.7955], ["Mg", 0.3155, 0.495, 0.6775], ["Mg", 0.0527, 0.0932, 0.7986], ["Mg", 0.1804, 0.8172, 0.8969], ["O", 0.6696, 0.84, 0.9609], ["O", 0.1631, 0.3251, 0.6554], ["O", 0.1687, 0.2934, 0.9629], ["O", 0.2054, 0.0465, 0.7104]]}, "structure_after_r2scan": {"lattice_angstrom": [[9.567, 5.524, 0.0], [-9.567, 5.524, 0.0], [0.0, 0.0, 45.689]], "sites_fractional": [["Ga", 0.9969, 0.4975, 0.6137], ["Ga", 0.1681, 0.8349, 0.6166], ["Ga", 0.0035, 0.0022, 0.6132], ["Ga", 0.1656, 0.3321, 0.6142], ["Ga", 0.3309, 0.6665, 0.615], ["Ga", 0.3346, 0.1678, 0.6148], ["Ga", 0.4983, 0.5014, 0.614], ["Ga", 0.6638, 0.8309, 0.6115], ["Ga", 0.4998, 0.0006, 0.6143], ["Ga", 0.6665, 0.3353, 0.6121], ["Ga", 0.8327, 0.6756, 0.6178], ["Ga", 0.8309, 0.1647, 0.6113], ["N", 0.1657, 0.668, 0.601], ["N", 0.3334, 0.001, 0.601], ["N", 0.17, 0.1688, 0.6001], ["N", 0.3308, 0.5008, 0.6005], ["N", 0.4965, 0.8331, 0.5999], ["N", 0.4972, 0.334, 0.5997], ["N", 0.6651, 0.6649, 0.5997], ["N", 0.8336, 0.9979, 0.5993], ["N", 0.6638, 0.1658, 0.599], ["N", 0.8334, 0.507, 0.6013], ["N", 0.003, 0.8343, 0.601], ["N", 0.0002, 0.3321, 0.5991], ["Ga", 0.1669, 0.6675, 0.558], ["Ga", 0.333, 1.0, 0.558], ["Ga", 0.1676, 0.1673, 0.5574], ["Ga", 0.333, 0.5003, 0.5577], ["Ga", 0.4989, 0.8332, 0.5573], ["Ga", 0.499, 0.3332, 0.5573], ["Ga", 0.6671, 0.6657, 0.5574], ["Ga", 0.8338, 0.9997, 0.5569], ["Ga", 0.6657, 0.1661, 0.5568], ["Ga", 0.8338, 0.5023, 0.5581], ["Ga", 0.0004, 0.8326, 0.5582], ["Ga", 0.0007, 0.3337, 0.557], ["N", 0.0, 0.5, 0.5432], ["N", 0.1667, 0.8333, 0.5432], ["N", 0.0, 0.0, 0.5432], ["N", 0.1667, 0.3333, 0.5432], ["N", 0.3333, 0.6667, 0.5432], ["N", 0.3333, 0.1667, 0.5432], ["N", 0.5, 0.5, 0.5432], ["N", 0.6667, 0.8333, 0.5432], ["N", 0.5, 0.0, 0.5432], ["N", 0.6667, 0.3333, 0.5432], ["N", 0.8333, 0.6667, 0.5432], ["N", 0.8333, 0.1667, 0.5432], ["Ga", 0.0, 0.5, 0.5004], ["Ga", 0.1667, 0.8333, 0.5004], ["Ga", 0.0, 0.0, 0.5004], ["Ga", 0.1667, 0.3333, 0.5004], ["Ga", 0.3333, 0.6667, 0.5004], ["Ga", 0.3333, 0.1667, 0.5004], ["Ga", 0.5, 0.5, 0.5004], ["Ga", 0.6667, 0.8333, 0.5004], ["Ga", 0.5, 0.0, 0.5004], ["Ga", 0.6667, 0.3333, 0.5004], ["Ga", 0.8333, 0.6667, 0.5004], ["Ga", 0.8333, 0.1667, 0.5004], ["N", 0.1667, 0.6667, 0.4864], ["N", 0.3333, 1.0, 0.4864], ["N", 0.1667, 0.1667, 0.4864], ["N", 0.3333, 0.5, 0.4864], ["N", 0.5, 0.8333, 0.4864], ["N", 0.5, 0.3333, 0.4864], ["N", 0.6667, 0.6667, 0.4864], ["N", 0.8333, 1.0, 0.4864], ["N", 0.6667, 0.1667, 0.4864], ["N", 0.8333, 0.5, 0.4864], ["N", 0.0, 0.8333, 0.4864], ["N", 1.0, 0.3333, 0.4864], ["Ga", 0.1667, 0.6667, 0.4436], ["Ga", 0.3333, 1.0, 0.4436], ["Ga", 0.1667, 0.1667, 0.4436], ["Ga", 0.3333, 0.5, 0.4436], ["Ga", 0.5, 0.8333, 0.4436], ["Ga", 0.5, 0.3333, 0.4436], ["Ga", 0.6667, 0.6667, 0.4436], ["Ga", 0.8333, 1.0, 0.4436], ["Ga", 0.6667, 0.1667, 0.4436], ["Ga", 0.8333, 0.5, 0.4436], ["Ga", 0.0, 0.8333, 0.4436], ["Ga", 1.0, 0.3333, 0.4436], ["N", 0.0, 0.5, 0.4296], ["N", 0.1667, 0.8333, 0.4296], ["N", 0.0, 0.0, 0.4296], ["N", 0.1667, 0.3333, 0.4296], ["N", 0.3333, 0.6667, 0.4296], ["N", 0.3333, 0.1667, 0.4296], ["N", 0.5, 0.5, 0.4296], ["N", 0.6667, 0.8333, 0.4296], ["N", 0.5, 0.0, 0.4296], ["N", 0.6667, 0.3333, 0.4296], ["N", 0.8333, 0.6667, 0.4296], ["N", 0.8333, 0.1667, 0.4296], ["Ga", 0.0, 0.5, 0.3867], ["Ga", 0.1667, 0.8333, 0.3867], ["Ga", 0.0, 0.0, 0.3867], ["Ga", 0.1667, 0.3333, 0.3867], ["Ga", 0.3333, 0.6667, 0.3867], ["Ga", 0.3333, 0.1667, 0.3867], ["Ga", 0.5, 0.5, 0.3867], ["Ga", 0.6667, 0.8333, 0.3867], ["Ga", 0.5, 0.0, 0.3867], ["Ga", 0.6667, 0.3333, 0.3867], ["Ga", 0.8333, 0.6667, 0.3867], ["Ga", 0.8333, 0.1667, 0.3867], ["N", 0.1667, 0.6667, 0.3727], ["N", 0.3333, 1.0, 0.3727], ["N", 0.1667, 0.1667, 0.3727], ["N", 0.3333, 0.5, 0.3727], ["N", 0.5, 0.8333, 0.3727], ["N", 0.5, 0.3333, 0.3727], ["N", 0.6667, 0.6667, 0.3727], ["N", 0.8333, 1.0, 0.3727], ["N", 0.6667, 0.1667, 0.3727], ["N", 0.8333, 0.5, 0.3727], ["N", 0.0, 0.8333, 0.3727], ["N", 1.0, 0.3333, 0.3727], ["H", 0.3333, 1.0, 0.3504], ["H", 0.1667, 0.1667, 0.3504], ["H", 0.3333, 0.5, 0.3504], ["H", 0.5, 0.8333, 0.3504], ["H", 0.6667, 0.6667, 0.3504], ["H", 0.6667, 0.1667, 0.3504], ["H", 0.8333, 0.5, 0.3504], ["H", 0.0, 0.8333, 0.3504], ["H", 1.0, 0.3333, 0.3504], ["Ga", 0.9987, 0.5017, 0.9987], ["Ga", 0.1681, 0.8319, 0.0069], ["Ga", 0.9979, 0.9986, 0.998], ["Ga", 0.1663, 0.3297, 0.0019], ["Ga", 0.3365, 0.6649, 0.9991], ["Ga", 0.3326, 0.1685, 0.0009], ["Ga", 0.5018, 0.4997, 0.0006], ["Ga", 0.6681, 0.8352, 0.0011], ["Ga", 0.5054, 0.0018, 0.9981], ["Ga", 0.6689, 0.335, 1.0], ["Ga", 0.8324, 0.6651, 0.9992], ["Ga", 0.837, 0.166, 0.9984], ["N", 0.1687, 0.665, 0.014], ["N", 0.3373, 1.0, 0.0132], ["N", 0.163, 0.1601, 0.0149], ["N", 0.3327, 0.4986, 0.0144], ["N", 0.5002, 0.8351, 0.0137], ["N", 0.5021, 0.3325, 0.0149], ["N", 0.6685, 0.6681, 0.0142], ["N", 0.8357, 0.0012, 0.0143], ["N", 0.6699, 0.1666, 0.0131], ["N", 0.8335, 0.5016, 0.0143], ["N", 0.0006, 0.8332, 0.0133], ["N", 0.0004, 0.3355, 0.0132], ["Ga", 0.1669, 0.6643, 0.0572], ["Ga", 0.3361, 0.0019, 0.0571], ["Ga", 0.1657, 0.1652, 0.057], ["Ga", 0.3335, 0.4999, 0.0568], ["Ga", 0.5001, 0.8339, 0.0564], ["Ga", 0.501, 0.3339, 0.0569], ["Ga", 0.6667, 0.6667, 0.0567], ["Ga", 0.8339, 0.0008, 0.0566], ["Ga", 0.6676, 0.1668, 0.0561], ["Ga", 0.833, 0.5001, 0.0566], ["Ga", 0.998, 0.8336, 0.057], ["Ga", 0.9994, 0.3333, 0.0562], ["N", 0.0, 0.5, 0.0709], ["N", 0.1667, 0.8333, 0.0709], ["N", 0.0, 0.0, 0.0709], ["N", 0.1667, 0.3333, 0.0709], ["N", 0.3333, 0.6667, 0.0709], ["N", 0.3333, 0.1667, 0.0709], ["N", 0.5, 0.5, 0.0709], ["N", 0.6667, 0.8333, 0.0709], ["N", 0.5, 0.0, 0.0709], ["N", 0.6667, 0.3333, 0.0709], ["N", 0.8333, 0.6667, 0.0709], ["N", 0.8333, 0.1667, 0.0709], ["Ga", 0.0, 0.5, 0.1137], ["Ga", 0.1667, 0.8333, 0.1137], ["Ga", 0.0, 0.0, 0.1137], ["Ga", 0.1667, 0.3333, 0.1137], ["Ga", 0.3333, 0.6667, 0.1137], ["Ga", 0.3333, 0.1667, 0.1137], ["Ga", 0.5, 0.5, 0.1137], ["Ga", 0.6667, 0.8333, 0.1137], ["Ga", 0.5, 0.0, 0.1137], ["Ga", 0.6667, 0.3333, 0.1137], ["Ga", 0.8333, 0.6667, 0.1137], ["Ga", 0.8333, 0.1667, 0.1137], ["N", 0.1667, 0.6667, 0.1277], ["N", 0.3333, 1.0, 0.1277], ["N", 0.1667, 0.1667, 0.1277], ["N", 0.3333, 0.5, 0.1277], ["N", 0.5, 0.8333, 0.1277], ["N", 0.5, 0.3333, 0.1277], ["N", 0.6667, 0.6667, 0.1277], ["N", 0.8333, 1.0, 0.1277], ["N", 0.6667, 0.1667, 0.1277], ["N", 0.8333, 0.5, 0.1277], ["N", 0.0, 0.8333, 0.1277], ["N", 1.0, 0.3333, 0.1277], ["Ga", 0.1667, 0.6667, 0.1705], ["Ga", 0.3333, 1.0, 0.1705], ["Ga", 0.1667, 0.1667, 0.1705], ["Ga", 0.3333, 0.5, 0.1705], ["Ga", 0.5, 0.8333, 0.1705], ["Ga", 0.5, 0.3333, 0.1705], ["Ga", 0.6667, 0.6667, 0.1705], ["Ga", 0.8333, 1.0, 0.1705], ["Ga", 0.6667, 0.1667, 0.1705], ["Ga", 0.8333, 0.5, 0.1705], ["Ga", 0.0, 0.8333, 0.1705], ["Ga", 1.0, 0.3333, 0.1705], ["N", 0.0, 0.5, 0.1845], ["N", 0.1667, 0.8333, 0.1845], ["N", 0.0, 0.0, 0.1845], ["N", 0.1667, 0.3333, 0.1845], ["N", 0.3333, 0.6667, 0.1845], ["N", 0.3333, 0.1667, 0.1845], ["N", 0.5, 0.5, 0.1845], ["N", 0.6667, 0.8333, 0.1845], ["N", 0.5, 0.0, 0.1845], ["N", 0.6667, 0.3333, 0.1845], ["N", 0.8333, 0.6667, 0.1845], ["N", 0.8333, 0.1667, 0.1845], ["Ga", 0.0, 0.5, 0.2274], ["Ga", 0.1667, 0.8333, 0.2274], ["Ga", 0.0, 0.0, 0.2274], ["Ga", 0.1667, 0.3333, 0.2274], ["Ga", 0.3333, 0.6667, 0.2274], ["Ga", 0.3333, 0.1667, 0.2274], ["Ga", 0.5, 0.5, 0.2274], ["Ga", 0.6667, 0.8333, 0.2274], ["Ga", 0.5, 0.0, 0.2274], ["Ga", 0.6667, 0.3333, 0.2274], ["Ga", 0.8333, 0.6667, 0.2274], ["Ga", 0.8333, 0.1667, 0.2274], ["N", 0.1667, 0.6667, 0.2414], ["N", 0.3333, 1.0, 0.2414], ["N", 0.1667, 0.1667, 0.2414], ["N", 0.3333, 0.5, 0.2414], ["N", 0.5, 0.8333, 0.2414], ["N", 0.5, 0.3333, 0.2414], ["N", 0.6667, 0.6667, 0.2414], ["N", 0.8333, 1.0, 0.2414], ["N", 0.6667, 0.1667, 0.2414], ["N", 0.8333, 0.5, 0.2414], ["N", 0.0, 0.8333, 0.2414], ["N", 1.0, 0.3333, 0.2414], ["H", 0.3333, 1.0, 0.2637], ["H", 0.1667, 0.1667, 0.2637], ["H", 0.3333, 0.5, 0.2637], ["H", 0.5, 0.8333, 0.2637], ["H", 0.6667, 0.6667, 0.2637], ["H", 0.6667, 0.1667, 0.2637], ["H", 0.8333, 0.5, 0.2637], ["H", 0.0, 0.8333, 0.2637], ["H", 1.0, 0.3333, 0.2637], ["O", 0.1928, 0.8402, 0.6573], ["Mg", 0.137, 0.6485, 0.6761], ["Mg", 0.4984, 0.1909, 0.9425], ["O", 0.6889, 0.1518, 0.7555], ["O", 0.8542, 0.1586, 0.9582], ["Mg", 0.9513, 0.3058, 0.7961], ["Hf", 0.9819, 0.307, 0.6764], ["O", 0.1232, 0.3047, 0.8105], ["O", 0.064, 0.367, 0.9204], ["O", 0.9651, 0.9776, 0.9577], ["Hf", 0.958, 0.3677, 0.8837], ["Mg", 0.752, 0.8058, 0.7639], ["Mg", 0.5785, 0.5077, 0.7825], ["O", 0.9331, 0.7512, 0.7626], ["O", 0.1982, 0.0937, 0.7718], ["Hf", 0.4185, 0.7926, 0.7462], ["Hf", 0.51, 0.832, 0.6792], ["O", 0.5005, 0.9952, 0.6559], ["Hf", 0.3396, 0.3425, 0.9377], ["O", 0.9133, 0.0149, 0.7628], ["Mg", 0.5049, 0.0145, 0.8663], ["O", 0.518, 0.1746, 0.7004], ["O", 0.2134, 0.1664, 0.8504], ["O", 0.1334, 0.4717, 0.7005], ["O", 0.6958, 0.4471, 0.8035], ["O", 0.0143, 0.6338, 0.7101], ["O", 0.4803, 0.4852, 0.6542], ["O", 0.3366, 0.6685, 0.6563], ["O", 0.8383, 0.4711, 0.7509], ["O", 0.4155, 0.7215, 0.7887], ["Hf", 0.0327, 0.0329, 0.8717], ["O", 0.3159, 0.7605, 0.9087], ["O", 0.6435, 0.3171, 0.6514], ["O", 0.0046, 0.2151, 0.872], ["O", 0.8239, 0.2796, 0.7059], ["O", 0.028, 0.8592, 0.8882], ["O", 0.8297, 0.6717, 0.9587], ["Mg", 0.4796, 0.534, 0.7285], ["O", 0.3348, 0.0074, 0.8833], ["Hf", 0.838, 0.4982, 0.9333], ["Hf", 0.3851, 0.206, 0.8759], ["O", 0.5024, 0.1146, 0.8106], ["O", 0.3489, 0.5387, 0.8272], ["O", 0.4786, 0.313, 0.9128], ["Hf", 0.83, 0.1013, 0.735], ["O", 0.5207, 0.0174, 0.9561], ["Mg", 0.8935, 0.5912, 0.7895], ["O", 0.6695, 0.7017, 0.8], ["O", 0.7449, 0.6027, 0.9057], ["O", 0.5651, 0.225, 0.8627], ["Hf", 0.8397, 0.8971, 0.6756], ["Hf", 0.5549, 0.5649, 0.8892], ["O", 0.2272, 0.6127, 0.7504], ["Hf", 0.591, 0.0057, 0.7937], ["Mg", 0.8173, 0.7622, 0.8274], ["Mg", 0.9023, 0.6655, 0.8759], ["O", 0.4298, 0.4059, 0.8615], ["O", 0.3443, 0.6773, 0.9594], ["Hf", 0.2598, 0.5197, 0.7874], ["O", 0.3703, 0.4472, 0.7657], ["Hf", 0.3236, 0.9993, 0.6851], ["O", 0.9833, 0.2995, 0.7539], ["O", 0.6031, 0.7518, 0.9109], ["Hf", 0.0315, 0.488, 0.7359], ["Mg", 0.1607, 0.1615, 0.6802], ["O", 0.4945, 0.2758, 0.757], ["Hf", 0.657, 0.2932, 0.7348], ["Mg", 0.3738, 0.093, 0.7787], ["Mg", 0.3093, 0.2554, 0.7444], ["Mg", 0.6831, 0.8973, 0.8755], ["Hf", 0.7962, 0.8125, 0.9349], ["O", 0.3402, 0.1751, 0.9615], ["O", 0.3737, 0.867, 0.7066], ["O", 0.6069, 0.9954, 0.9017], ["Mg", 0.7101, 0.1443, 0.9325], ["O", 0.7899, 0.3181, 0.9108], ["O", 0.6544, 0.8322, 0.6518], ["O", 0.699, 0.9647, 0.7005], ["O", 0.6791, 0.3322, 0.9595], ["Mg", 0.0495, 0.9525, 0.7431], ["O", 0.8223, 0.1699, 0.6511], ["Hf", 0.8411, 0.6403, 0.7245], ["O", 0.3606, 0.4971, 0.909], ["O", 0.1807, 0.1759, 0.909], ["Mg", 0.0389, 0.5649, 0.8355], ["O", 0.0065, 0.4813, 0.653], ["O", 0.9814, 0.1439, 0.7015], ["O", 0.4588, 0.6807, 0.7104], ["O", 0.7649, 0.1784, 0.8098], ["O", 0.1394, 0.4968, 0.8621], ["O", 0.6319, 0.8991, 0.7592], ["O", 0.9359, 0.6715, 0.8333], ["O", 0.4129, 0.947, 0.7667], ["Mg", 0.5297, 0.718, 0.8233], ["O", 0.6605, 0.6149, 0.7454], ["Hf", 0.2217, 0.3698, 0.8502], ["O", 0.4883, 0.4863, 0.9615], ["Mg", 0.2202, 0.5621, 0.9239], ["O", 0.9912, 0.5316, 0.96], ["O", 0.0108, 0.021, 0.6533], ["O", 0.8649, 0.3928, 0.8477], ["O", 0.3602, 0.3594, 0.705], ["O", 0.8304, 0.7297, 0.6559], ["Hf", 0.6796, 0.2918, 0.8262], ["Hf", 0.0138, 0.1705, 0.932], ["Hf", 0.4891, 0.8318, 0.9318], ["O", 0.6553, 0.7118, 0.8584], ["O", 0.883, 0.8377, 0.7132], ["O", 0.5751, 0.9157, 0.8379], ["O", 0.87, 0.9811, 0.9045], ["O", 0.9904, 0.5811, 0.8998], ["O", 0.9412, 0.965, 0.8335], ["Hf", 0.5154, 0.3507, 0.677], ["O", 0.3356, 0.1644, 0.6569], ["O", 0.6733, 0.4552, 0.7054], ["Mg", 0.668, 0.1728, 0.6727], ["O", 0.0529, 0.5155, 0.7952], ["Mg", 0.3144, 0.4923, 0.6777], ["Mg", 0.0555, 0.0934, 0.7981], ["Mg", 0.1876, 0.8277, 0.8972], ["O", 0.666, 0.8412, 0.9608], ["O", 0.1609, 0.3226, 0.6554], ["O", 0.1642, 0.2897, 0.9626], ["O", 0.2032, 0.0435, 0.7099]]}, "definitions": "The barrier for holes is the channel's valence edge less the insulator's, and that for electrons is the insulator's conduction edge less the channel's. By our own rule, the glass's valence edge passes over one filled level for every 20 anions, which in oxides usually puts it 0.2 to 0.7 eV under the highest, and with nitrogen can put it further. Its conduction edge passes over up to as many empty levels that are spread over fewer than ten atoms.", "run_times": ["r²SCAN and HSE06 on the channel's crystal (4 atoms): 11 s on 16 vCPUs (Intel Xeon).", "melt, quench and vibrations of the glass with PET-MAD, 6 runs (110 atoms): 1,648 to 2,528 s each on 4 vCPUs (AMD EPYC).", "r²SCAN relaxation of the glass in the DFT code, 6 runs (110 atoms): 123 to 495 s each on 16 vCPUs (AMD EPYC, Intel Xeon).", "levels of the glass in the DFT code, once with HSE06 and twice with dielectric-dependent PBE0, 6 runs (110 atoms): 381 to 506 s each on 16 vCPUs (AMD EPYC).", "melt and quench of the insulator on the channel with PET-MAD, 10 runs (292 atoms): 868 to 1,559 s each on 16 vCPUs (AMD EPYC, Intel Xeon).", "r²SCAN relaxation of the stack in the DFT code, 10 runs (382 atoms): 396 to 1,047 s each on 16 vCPUs (AMD EPYC, Intel Xeon)."]}